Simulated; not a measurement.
{"formula": "ZrS2", "space_group": "P-3m1", "property": "relaxed structure and ground state", "method": {"name": "PBE+D3", "program": "dft", "in_general": "The crystal is relaxed with density functional theory in a plane-wave PAW code, using PBE+D3, with spin. That is PBE, a GGA functional, with the D3(BJ) correction for dispersion forces. DFT starts from a learned potential's guess (PET-MAD or PET-OMat) where that lies near the starting structure, and from the starting structure too where the guess goes far. A few collinear magnetic orders are tried wherever a moment survives, and the relaxation keeps the starting symmetry unless such an order lowers it. All this is at 0 K, for perfectly ordered crystals, without zero-point energy, spin–orbit coupling or a Hubbard U."}, "values": {"volume_Å3_per_atom": 21.81, "density_g_per_cm3": 3.94, "formation_energy_eV_per_atom": -1.595, "band_gap_eV": 0.66, "least_direct_gap_eV": 1.41, "magnetic_order": "none"}, "structure": {"cell": {"a": 3.635, "c": 5.72}, "sites": [["Zr", "1a", 0, 0, 0], ["S", "2d", "1/3", "2/3", 0.2553]], "relaxed_in": "PBE+D3", "starting_structure": "a calculated one from the Materials Project", "before_relaxation": {"space_group": "P-3m1", "cell": {"a": 3.691, "c": 6.041}, "sites": [["Zr", "1a", 0, 0, 0], ["S", "2d", "1/3", "2/3", 0.2379]]}}, "notes_on_the_results": {"notes": ["Relaxed ZrS₂: space group P-3m1, 3 atoms in the primitive cell, 21.81 Å³ per atom, 3.94 g/cm³", "Neighbours: Zr has 6 S at 2.56 Å [ZrS₆ octahedron]. S has 3 Zr at 2.56 Å. The shortest Zr–Zr distance is 3.63 Å.", "The strongest bonds, judged by their lengths, form layers, and the shortest contact between those is S–S at 3.50 Å.", "Formation energy: −1.595 eV per atom, from hcp Zr (space group P6_3/mmc) and orthorhombic S₈ (space group Fddd).", "Magnetism: no moments survive from a start with parallel spins.", "Band gap (PBE+D3): 0.66 eV, indirect, from Γ to L. The least direct gap is 1.41 eV, at Γ."]}, "run_times": {"this_calculation": ["PBE+D3 single point, 2 runs (3 atoms): 2 s (144 k-points, spin-polarised) and 3 s (800 k-points) on 4 vCPUs (Intel Xeon).", "PBE+D3 relaxation, 3 runs (3 atoms): from 5 s (144 k-points, 8 steps) to 9 s (700 k-points, 5 steps) on 4 vCPUs (Intel Xeon), summing to 19 s.", "PBE+D3 single point with band energies, 3 runs (3 atoms, 450 k-points): from 1 s (bands at 15 k-points) to 4 s (bands at 255 k-points) on 4 vCPUs, summing to 7 s.", "s-dftd3, D3 dispersion energies at several volumes (3 atoms): 1 s on 4 vCPUs (AMD EPYC).", "Together these used 2.1 vCPU-minutes."]}}